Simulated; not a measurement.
{"formula": "Ti2Ni2RhIrAl2", "space_group": "P-4m2", "property": "band gap and magnetic moments under pressure", "method": {"name": "r²SCAN, from cells of slightly less and more volume with the shape and atoms relaxed, at 0 K", "program": "dft", "known_error": "In our tests of r²SCAN on nine mostly stiff crystals without moments, the gap's dE/d ln V was on average 1.0 eV from the measured one and its dE/dP 7 meV per GPa, though a soft crystal's error per GPa can be many times that, and those tests say nothing of a magnet's slopes."}, "notes": ["The slopes leave out spin–orbit coupling, which can change them.", "The remaining notes are on the crystal's structure and ground state.", "r²SCAN can choose the wrong magnetic order, or give one to a crystal that really has none."], "caution": "Some of these results are doubtful; see the notes after them.", "values": {"gap_slope_with_pressure_meV_per_GPa": -0.1, "gap_slope_with_log_volume_eV": 0.01, "least_direct_gap_slope_with_log_volume_eV": 0.21, "log_moment_slope_with_log_volume": 0.93, "hydrostatic_bulk_modulus_GPa": 200}, "structure": {"cell": {"a": 4.241, "c": 5.992}, "sites": [["Ti", "2g", 0, 0.5, 0.2493], ["Ni", "1a", 0, 0, 0], ["Ni", "1c", 0.5, 0.5, 0.5], ["Rh", "1b", 0.5, 0.5, 0], ["Ir", "1d", 0, 0, 0.5], ["Al", "2g", 0, 0.5, 0.7517]], "relaxed_in": "r²SCAN", "starting_structure": "a calculated one from the Open Quantum Materials Database"}, "ground_state": {"method": "r²SCAN", "program": "dft", "energy_above_hull_meV_per_atom": 8, "band_gap_eV": 0.16, "band_gap_with_spin_orbit_eV": 0.13, "magnetic_order": "antiferromagnetic"}, "notes_on_the_results": {"notes": ["With 1% less and more volume (steps of 0.01 in ln V), and the shape and atoms relaxed, in the same magnetic order, the pressure changes by +2.05 and −1.96 GPa, which is a bulk modulus of 200 GPa. Each 1% of volume changes a by 0.33% and c by 0.33%.", "The r²SCAN gap changes by 0 meV when squeezed and by 0 meV when stretched, so dE/d ln V is 0.01 eV and dE/dP is −0.1 meV per GPa.", "The least direct gap changes by −2 meV when squeezed and by +2 meV when stretched, so its dE/d ln V is 0.21 eV and its dE/dP is −1.1 meV per GPa.", "The integral of the spin density's size, which is 0.29 μB per atom, changes by −0.94% when squeezed and by +0.93% when stretched, so d ln m/d ln V is 0.93.", "A slope of under 1 eV in the volume is within the method's error, so even its sign is unsure.", "The remaining notes are on the crystal's structure and ground state.", "Calculated moments can open a gap as narrow as this crystal's in one that is really a metal, as r²SCAN's do in TaSe₂, though a real gap may also be wider."]}, "run_times": {"this_property": ["r²SCAN relaxation in a fixed cell, 7 runs (16 atoms, 200 k-points, spin-polarised): from 25 s (1 step) to 58 s (4 steps) on 16 vCPUs (AMD EPYC), summing to 4.8 min.", "r²SCAN single point with band energies, 3 runs (16 atoms, 200 k-points, bands at 187 k-points, spin-polarised): 52 to 58 s each on 16 vCPUs (AMD EPYC), summing to 2.7 min.", "Together these used 2.0 vCPU-hours."]}}